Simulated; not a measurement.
{"title": "First ligand exchange, on β-Si₃N₄(0001) with 6.0 NH₂ and 6.0 NH per nm²: Cu(acac)₂ binds at N–H and loses acac as Hacac", "sort": "first ligand exchange", "process": "Steps of this sort occur in a precursor's half-cycle of atomic layer deposition. These molecules and this surface are one of many combinations that were calculated for comparison, and need not be a working process.", "equation": "N–H* + Cu(acac)₂ → N–Cu(acac)* + Hacac", "notation": "A star marks what is bound to the surface. acac is acetylacetonato.", "surface": "β-Si₃N₄(0001) with 6.0 NH₂ and 6.0 NH per nm²", "molecules": ["Cu(acac)₂, bis(acetylacetonato)copper", "Hacac, acetylacetone (enol)"], "series": [{"series": "on several surfaces: Cu(acac)₂ binds at X–H and loses acac as Hacac", "what_changes": "the surface", "here": "β-Si₃N₄(0001) with 6.0 NH₂ and 6.0 NH per nm²"}, {"series": "on β-Si₃N₄(0001) with 6.0 NH₂ and 6.0 NH per nm²: M(acac)₂ binds at N–H and loses acac as Hacac", "what_changes": "the central atom M", "here": "Cu"}, {"series": "on β-Si₃N₄(0001) with 6.0 NH₂ and 6.0 NH per nm²: CuL₂ binds at N–H and loses L as HL", "what_changes": "the ligand L", "here": "acac"}], "method": {"slab": "The slab was cut from the bulk crystal, with five atomic planes. Its lowest layers are held at the bulk's places, and their cut bonds are capped with H. Its top was annealed with the learned potential PET-MAD-S 1.6, and r²SCAN+rVV10 then chose among several forms. The cell has r²SCAN+rVV10's own lattice constants. The crystal's own narrow channels run straight through the slab, to its held back. For this record DFT relaxed all but the 60 held atoms of the slab's 159 (Si₄₅N₆₉H₄₅), in a periodic cell of 13.16 by 13.16 Å at 120° (1.50 nm²) that is 27.5 Å high.", "dft": "Plane-wave PAW DFT in our DFT code, with a cutoff of 540 eV (around which the plane waves fade out), the Γ point alone, Gaussian smearing of 0.01 eV and a dipole correction. Each gas is one molecule in a box, at the same cutoff. Structures were converged on r²SCAN+rVV10's own forces, to 0.03 eV/Å unless a doubt says otherwise, by our optimiser, in which a learned potential only chooses the next point. Each energy is then a single point with a search for lower electronic states, magnetic ones included. The values in HSE06-D3(BJ), rev-vdW-DF2, RPBE and ωB97M-V are such single points on r²SCAN+rVV10's structures, and not those methods' own minima or saddles. RPBE has no dispersion term, so can put a state that dispersion binds, as it does a large adsorbed molecule, far too high.", "search": "Paths were searched with the potential PET-MAD (PET-MAD-S 1.6, learned from r²SCAN without spin), with D3(BJ) added. From 18 choices of reacting atoms it relaxed 207 poses with the bonds half made, tried to climb from 32 of them to saddles, and drove the bonds from 20 other starts, and found 30 paths, repeats included. The choices were of these sorts: at an NH₂ bonded to one Si, with that group's own hydrogen; at an NH bonded to two Si, with that group's own hydrogen; at an NH₂ bonded to one Si, with the proton of a neighbour, an NH bonded to two Si; at an NH bonded to two Si, with the proton of a neighbour, an NH₂ bonded to one Si; at an NH bonded to two Si, with that group's own hydrogen, from a start that also touches an NH₂ bonded to one Si; at an NH₂ bonded to one Si, with that group's own hydrogen, from a start that also touches an NH bonded to two Si; at an NH₂ bonded to one Si, with that group's own hydrogen, from a start that also touches an NH₂ bonded to one Si. A second learned potential made 169 further searches for saddles and relaxed 200 poses of the adsorbed gas. The path that is given began as the second potential's proposal. 6 of the lowest paths were then tried in DFT. The record gives one that runs downhill from the gas if there is one, and otherwise the lowest, preferring those without side reactions. Each saddle has a negative curvature in DFT, and was followed down on both sides. A lower path, or another reaction altogether, may exist. Any barrier between the gas and the path's start wasn't searched for in DFT.", "zero_point_terms": "They are harmonic, from the vibrations of 15 atoms at and around the reacting bonds, with all the others held. Each is for r²SCAN+rVV10's own states, and needn't suit a method whose value is between others. None is given for a value whose free molecule isn't wholly among those atoms.", "warnings": "The optimiser's points go through the program's interface for dynamics, which can warn of a trajectory's energy whenever the search jumps to an unrelated structure. A real change of electronic state at a given structure shows against its single point, and is then listed as a doubt."}, "known_errors": ["This sort of step missed our check against measurements. Against 4 measured apparent activation energies, of silanes with silica's OH and of water with Al–CH₃, with zero-point terms added, r²SCAN+rVV10 was off by 0.27 eV on average (31% of their mean size), and too low in 2. On the same structures the error was 0.26 eV (30%) in HSE06-D3(BJ), 0.28 eV (33%) in rev-vdW-DF2, 0.48 eV (56%) in RPBE. Of 5 differences over 0.3 eV between those cases, r²SCAN+rVV10 had the right sign in 3, and was off by 0.45 eV (55%) on average. One reference was measured in supercritical CO₂, and one is our slope through two measured rates. No barrier of a metal precursor, or on a nitride, was checked. As a rough test of energies, one molecule's ligand exchanges in r²SCAN+rVV10 released this share of a whole cycle's measured heat, which includes the film's condensation: 72% for Al₂O₃.", "In 97 random steps of this kind, searched with one potential, a second search with twice the tries found a path more than 0.1 eV lower, or one with no barrier, in 16, where barriers averaged 0.9 eV. Three slower ones hadn't ended, and neither search can find a mechanism that wasn't among its routes.", "On our structures, mostly of non-metals, VASP's single points repeated 133 of r²SCAN+rVV10's barriers to 0.008 eV on average (1% of their mean size), and 159 reaction energies to 0.012 eV (1%). A finer k-mesh moved such values by under 0.01 eV on average (under 1%), and by 0.17 eV at most.", "Energies are electronic ones, extrapolated to no smearing, with no zero-point, thermal or entropy terms and no spin–orbit coupling. They hold for this slab and coverage, and the slab's size wasn't varied for this case."], "doubts": ["Some of these results are doubtful; see the notes after them."], "reacting_bonds": {"site_and_mechanism": "at an NH bonded to two Si, with the proton of a neighbour, an NH₂ bonded to one Si", "bonds_to_form": ["H155–O163", "Cu160–N97"], "bonds_to_break": ["N152–H155"], "pairs_that_the_search_drew_together": ["H130–N152"], "bonds_free_to_break_or_stay": ["Cu160–O163", "Cu160–O167", "N97–H130"]}, "outcome": "One saddle was found on the path. The path's largest rise is from the adsorbed complex to the products apart.", "values": [{"quantity": "barrier, for a later part of the step", "definition": "The energy of the saddle less that of the adsorbed complex. The path itself starts 0.71 eV above the latter, and no barrier between those two was calculated.", "eV": {"r²SCAN+rVV10": 0.95, "HSE06-D3(BJ)": 0.84, "rev-vdW-DF2": 0.85, "RPBE": 1.11, "ωB97M-V": 0.93}, "agreement": "The slab's 4 methods with dispersion span 0.11 eV, or 12% of r²SCAN+rVV10's value.", "zero_point_term_to_add_eV": {"r²SCAN+rVV10": -0.03}}, {"quantity": "saddle's energy from the gas, for a later part of the step", "definition": "The energy of the saddle less that of the reactants apart. It's negative where the saddle lies below the gas's level.", "eV": {"r²SCAN+rVV10": -0.13, "HSE06-D3(BJ)": -0.34, "rev-vdW-DF2": 0.0, "RPBE": 1.61, "ωB97M-V": -0.26}, "agreement": "The slab's 4 methods with dispersion span 0.34 eV, or 262% of r²SCAN+rVV10's value. RPBE, without dispersion, has the opposite sign to r²SCAN+rVV10."}, {"quantity": "reverse barrier, for a part of the step", "definition": "The energy of the saddle less that of the path's end.", "eV": {"r²SCAN+rVV10": 0.01, "HSE06-D3(BJ)": 0.0, "rev-vdW-DF2": 0.02, "RPBE": 0.06, "ωB97M-V": -0.03}, "agreement": "The slab's 4 methods with dispersion lie on both sides of zero, and span 0.05 eV.", "zero_point_term_to_add_eV": {"r²SCAN+rVV10": -0.01}}, {"quantity": "largest rise", "definition": "Each method's own largest rise from one state to a later one, between the reactants and the products, among the states that it calculated. In r²SCAN+rVV10 it's from the adsorbed complex to the products apart.", "eV": {"r²SCAN+rVV10": 1.6, "HSE06-D3(BJ)": 1.47, "rev-vdW-DF2": 1.36, "RPBE": 1.61, "ωB97M-V": 1.72}, "agreement": "The slab's 4 methods with dispersion span 0.36 eV, or 22% of r²SCAN+rVV10's value."}, {"quantity": "adsorption energy", "definition": "The energy of the adsorbed complex less that of the reactants apart. It's negative where the gas binds, before it reacts. Only places near the reacting sites were searched.", "eV": {"r²SCAN+rVV10": -1.08, "HSE06-D3(BJ)": -1.19, "rev-vdW-DF2": -0.86, "RPBE": 0.5, "ωB97M-V": -1.19}, "agreement": "The slab's 4 methods with dispersion agree on the sign, and span 0.33 eV, or 31% of r²SCAN+rVV10's value. RPBE, without dispersion, has the opposite sign to r²SCAN+rVV10."}, {"quantity": "reaction energy", "definition": "The energy of the products apart less that of the reactants apart. It's negative where the step releases energy. The surface after was relaxed from this path's end, and may not be in its lowest form.", "eV": {"r²SCAN+rVV10": 0.53, "HSE06-D3(BJ)": 0.29, "rev-vdW-DF2": 0.5, "RPBE": 1.22, "ωB97M-V": 0.53}, "agreement": "The slab's 4 methods with dispersion agree on the sign, and span 0.24 eV, or 45% of r²SCAN+rVV10's value. RPBE, without dispersion, has the same sign as r²SCAN+rVV10."}, {"quantity": "reaction energy to the lowest product found", "definition": "The same equation's energy, to the lowest product of a separate search over sites and conformers, which a learned potential proposed and DFT relaxed. No path to that product was calculated. This case's series take this value. Its route or site, before it relaxed: at an NH bonded to two Si, with the proton of a neighbour, an NH₂ bonded to one Si. In it N97 is bonded to Si70, Si86 and Cu160; H130 is bonded to N152; N152 is bonded to H130, H158, Si92 and Cu160; Cu160 is bonded to N97, O181, N152 and N144.", "eV": {"r²SCAN+rVV10": 0.07, "HSE06-D3(BJ)": -0.11, "rev-vdW-DF2": 0.11, "RPBE": 0.91, "ωB97M-V": 0.01}, "agreement": "The slab's 4 methods with dispersion disagree on the sign, and span 0.22 eV. RPBE, without dispersion, has the same sign as r²SCAN+rVV10."}, {"quantity": "reaction energy before anything leaves", "definition": "The energy of the path's end less that of the reactants apart.", "eV": {"r²SCAN+rVV10": -0.14, "HSE06-D3(BJ)": -0.34, "rev-vdW-DF2": -0.03, "RPBE": 1.55, "ωB97M-V": -0.23}, "agreement": "The slab's 4 methods with dispersion agree on the sign, and span 0.31 eV, or 221% of r²SCAN+rVV10's value. RPBE, without dispersion, has the opposite sign to r²SCAN+rVV10."}, {"quantity": "desorption energy of what leaves", "definition": "The energy of the products apart less that of the path's end. It includes the surface's relaxation afterwards, and no barrier to it was searched for.", "eV": {"r²SCAN+rVV10": 0.67, "HSE06-D3(BJ)": 0.63, "rev-vdW-DF2": 0.53, "RPBE": -0.33, "ωB97M-V": 0.76}, "agreement": "The slab's 4 methods with dispersion agree on the sign, and span 0.23 eV, or 34% of r²SCAN+rVV10's value. RPBE, without dispersion, has the opposite sign to r²SCAN+rVV10."}], "notes": ["No rate is given, since the barrier or the vibrations that were calculated don't support one."], "states": {"about": "All of these are r²SCAN+rVV10's, unless a key names another method. An atom's number is its place in the cell, and a bonded neighbour is any atom within about 1.3 times the sum of the covalent radii, which at a saddle can be a mere contact. Energies count from the surface before the step, with any arriving gas far away. An imaginary wavenumber is from DFT's curvature along a direction that the optimiser's model gave, so its size is a lower limit. Stiff vibrations are the harmonic ones above 1300 cm⁻¹, of the atoms around the reacting bonds alone. Atoms' moments are Hirshfeld's. A slab's gap and edges are those of the whole thin slab at its k-points, surface states and underside included, so they aren't the material's own. Where a molecule has no bound empty level, its LUMO is a state of its box. The dipole is the whole cell's, and is positive where its positive end is on top.", "in_order": [{"state": "the surface before the step", "is": "a minimum", "lengths_Å": {"N152–H155": 1.01, "H130–N152": 2.24, "N97–H130": 1.02}, "stiff_vibrations_per_cm": [1536, 3418, 3524, 3623], "bonded_neighbours_Å": {"N97": "H130 1.02, Si70 1.71, Si86 1.71", "H130": "N97 1.02", "N152": "H158 1.01, H155 1.01, Si92 1.73", "H155": "N152 1.01"}, "bader_charges_e": {"N97": -2.03, "H130": 0.41, "N152": -1.57, "H155": 0.36}, "gap_eV": {"r²SCAN+rVV10": 3.73, "HSE06-D3(BJ)": 4.21}, "band_edges_from_the_vacuum_eV": {"r²SCAN+rVV10": {"highest_filled": -4.25, "lowest_empty": -0.52}, "HSE06-D3(BJ)": {"highest_filled": -4.84, "lowest_empty": -0.63}}, "dipole_e_Å": 0.76}, {"state": "the arriving gas", "is": "a molecule of CuC₁₀H₁₄O₄", "lengths_Å": {"Cu160–O163": 1.91, "Cu160–O167": 1.91}, "stiff_vibrations_per_cm": [1430, 1560], "bonded_neighbours_Å": {"Cu160": "O167 1.91, O177 1.91, O181 1.91, O163 1.91", "O163": "C162 1.27, Cu160 1.91", "O167": "C165 1.27, Cu160 1.91"}, "bader_charges_e": {"Cu160": 1.21, "O163": -1.18, "O167": -1.18}, "moments_muB": {"molecule": 1.0, "Cu160": 0.62}, "homo_lumo_gap_eV": {"r²SCAN+rVV10": 1.88, "HSE06-D3(BJ)": 4.15}}, {"state": "the adsorbed complex", "is": "a minimum off the path, the lowest that was found with the gas whole, which may lie at another site", "energy_eV": -1.08, "lengths_Å": {"Cu160–O163": 1.95, "Cu160–O167": 1.93, "Cu160–N134": 2.28, "Cu160–H137": 2.5}, "stiff_vibrations_per_cm": [1434, 1517, 1568, 3424, 3533, 3630], "bonded_neighbours_Å": {"N134": "H137 1.01, H140 1.02, Si86 1.74, Cu160 2.28", "H137": "N134 1.01", "Cu160": "O167 1.93, O181 1.95, O177 1.95, O163 1.95, N134 2.28", "O163": "C162 1.27, Cu160 1.95", "O167": "C165 1.27, Cu160 1.93"}, "bader_charges_e": {"N134": -1.54, "H137": 0.37, "Cu160": 1.24, "O163": -1.2, "O167": -1.19, "sum over the atoms from the gas": -0.08}, "moments_muB": {"cell": 1.0, "Cu160": 0.66}, "gap_eV": {"r²SCAN+rVV10": 1.58, "HSE06-D3(BJ)": 3.3}, "dipole_e_Å": 0.58, "other_bonds_since_the_reactants": "N134–Cu160 formed"}, {"state": "the path's start", "is": "a minimum", "energy_eV": -0.37, "lengths_Å": {"H155–O163": 1.59, "Cu160–N97": 1.98, "N152–H155": 1.07, "H130–N152": 1.03, "Cu160–O163": 3.88, "Cu160–O167": 2.34, "N97–H130": 2.51}, "other_bonds_since_the_reactants": "N134–Cu160 and N144–Cu160 formed, and Cu160–O177 parted"}, {"state": "the saddle", "is": "a saddle", "energy_eV": -0.13, "lengths_Å": {"H155–O163": 0.99, "Cu160–N97": 1.96, "N152–H155": 2.14, "H130–N152": 1.01, "Cu160–O163": 3.86, "Cu160–O167": 2.68, "N97–H130": 2.65}, "angles_deg": {"N152–H155–O163": 139, "Cu160–O163–H155": 53, "O163–Cu160–N97": 93, "O167–Cu160–N97": 97, "H130–N97–Cu160": 85}, "imaginary_wavenumber_per_cm": 39, "stiff_vibrations_per_cm": [1336, 1411, 1589, 1614, 3297, 3495, 3575], "bonded_neighbours_Å": {"N97": "Si86 1.68, Si70 1.69, Cu160 1.96", "H130": "N152 1.01", "N152": "H158 1.01, H130 1.01, Si92 1.72", "H155": "O163 0.99", "Cu160": "N144 1.95, N97 1.96, N134 2.03, O181 1.96", "O163": "H155 0.99, C162 1.33", "O167": "C165 1.24"}, "bader_charges_e": {"N97": -2.16, "H130": 0.41, "N152": -1.58, "H155": 0.65, "Cu160": 1.09, "O163": -1.21, "O167": -1.23}, "moments_muB": {"cell": 1.0, "Cu160": 0.59, "N97": 0.12}, "gap_eV": {"r²SCAN+rVV10": 1.64, "HSE06-D3(BJ)": 3.34}, "dipole_e_Å": 0.7, "other_bonds_since_the_reactants": "N134–Cu160 and N144–Cu160 formed, and Cu160–O177 parted"}, {"state": "the path's end", "is": "a minimum", "energy_eV": -0.14, "lengths_Å": {"H155–O163": 1.01, "Cu160–N97": 1.96, "N152–H155": 2.56, "H130–N152": 1.01, "Cu160–O163": 3.77, "Cu160–O167": 2.74, "N97–H130": 2.75}, "stiff_vibrations_per_cm": [1332, 1504, 1583, 1598, 2946, 3514, 3593], "bonded_neighbours_Å": {"N97": "Si86 1.68, Si70 1.69, Cu160 1.96", "H130": "N152 1.01", "N152": "H158 1.01, H130 1.01, Si92 1.71", "H155": "O163 1.01", "Cu160": "N144 1.95, N97 1.96, N134 2.03, O181 1.96", "O163": "H155 1.01, C162 1.32", "O167": "C165 1.25"}, "bader_charges_e": {"N97": -2.16, "H130": 0.41, "N152": -1.58, "H155": 0.65, "Cu160": 1.08, "O163": -1.21, "O167": -1.23}, "moments_muB": {"cell": 1.0, "Cu160": 0.59, "N97": 0.12}, "gap_eV": {"r²SCAN+rVV10": 1.64, "HSE06-D3(BJ)": 3.24}, "dipole_e_Å": 0.77, "other_bonds_since_the_reactants": "N134–Cu160 and N144–Cu160 formed, and Cu160–O177 parted"}, {"state": "the surface after the step", "is": "a minimum", "lengths_Å": {"Cu160–N97": 1.95, "H130–N152": 1.01, "N97–H130": 2.72}, "stiff_vibrations_per_cm": [1585, 3514, 3599], "bonded_neighbours_Å": {"N97": "Si86 1.68, Si70 1.69, Cu160 1.95", "H130": "N152 1.01", "N152": "H158 1.01, H130 1.01, Si92 1.72", "Cu160": "O181 1.94, N144 1.95, N97 1.95, N134 2.04"}, "bader_charges_e": {"N97": -2.16, "H130": 0.37, "N152": -1.57, "Cu160": 1.05}, "moments_muB": {"cell": 1.0, "Cu160": 0.57, "N97": 0.12}, "gap_eV": {"r²SCAN+rVV10": 1.56, "HSE06-D3(BJ)": 3.25}, "band_edges_from_the_vacuum_eV": {"r²SCAN+rVV10": {"highest_filled": -4.51, "lowest_empty": -2.95}, "HSE06-D3(BJ)": {"highest_filled": -5.3, "lowest_empty": -2.05}}, "dipole_e_Å": 0.32, "other_bonds_since_the_reactants": "N134–Cu160 and N144–Cu160 formed, and Cu160–O177 parted"}, {"state": "the leaving gas", "is": "a molecule of C₅H₈O₂", "lengths_Å": {"H155–O163": 1.03}, "stiff_vibrations_per_cm": [1335, 1555, 1634, 2602], "bonded_neighbours_Å": {"H155": "O163 1.03", "O163": "H155 1.03, C162 1.31", "O167": "C165 1.25"}, "bader_charges_e": {"H155": 0.64, "O163": -1.2, "O167": -1.2}, "homo_lumo_gap_eV": {"r²SCAN+rVV10": 4.08, "HSE06-D3(BJ)": 4.96}}]}, "structures": {"about": "Positions in Å of the reacting groups and the atoms that hold them, with the vacuum along +z. The slab is periodic in its plane, so two bonded atoms may be printed a cell apart. The minima and saddles are r²SCAN+rVV10's.", "the path's start": "Si70 -1.15 10.00 11.61; Si86 1.51 9.84 12.94; Si92 1.18 12.73 12.93; N97 -0.16 10.00 12.98; H130 -0.45 11.95 14.53; N134 1.79 9.03 14.48; N144 -2.16 8.56 14.49; N152 0.22 12.73 14.46; H155 0.87 12.47 15.27; H158 -0.28 13.60 14.62; Cu160 -0.24 8.96 14.66; C161 2.77 11.58 18.45; C162 1.62 11.46 17.47; O163 1.90 11.77 16.27; C164 0.39 11.01 17.96; C165 -0.78 10.70 17.23; C166 -1.97 10.17 18.00; O167 -0.92 10.79 15.98; H168 3.59 10.93 18.11; H169 3.15 12.60 18.43; H170 2.50 11.31 19.47; H171 0.34 10.83 19.02; H172 -1.88 10.29 19.08; H173 -2.06 9.10 17.77; H174 -2.88 10.66 17.64; C175 -2.40 4.23 17.44; C176 -1.80 5.54 16.98; O177 -2.45 6.21 16.14; C178 -0.52 5.90 17.49; C179 0.20 7.02 17.07; C180 1.63 7.20 17.52; O181 -0.29 7.91 16.31; H182 -3.43 4.39 17.75; H183 -2.43 3.55 16.58; H184 -1.84 3.75 18.24; H185 -0.06 5.23 18.20; H186 2.30 7.00 16.67; H187 1.91 6.53 18.33; H188 1.79 8.24 17.82", "the saddle": "Si70 -1.15 10.01 11.61; Si86 1.51 9.85 12.93; Si92 1.14 12.76 13.03; N97 -0.16 9.97 12.98; H130 -0.39 12.04 14.62; N134 1.78 8.96 14.44; N144 -2.18 8.62 14.47; N152 0.25 12.81 14.50; H155 0.94 11.62 16.14; H158 -0.27 13.67 14.62; Cu160 -0.25 8.88 14.61; C161 2.82 10.78 18.61; C162 1.57 10.88 17.82; O163 1.78 11.46 16.64; C164 0.37 10.43 18.26; C165 -0.84 10.43 17.47; C166 -2.09 9.86 18.06; O167 -0.85 10.86 16.31; H168 3.57 10.22 18.05; H169 3.24 11.77 18.79; H170 2.65 10.28 19.57; H171 0.33 10.00 19.25; H172 -2.08 9.86 19.15; H173 -2.17 8.82 17.71; H174 -2.95 10.41 17.69; C175 -2.77 4.50 17.57; C176 -2.09 5.78 17.13; O177 -2.77 6.59 16.45; C178 -0.72 5.94 17.47; C179 0.12 6.95 16.99; C180 1.60 6.87 17.25; O181 -0.31 7.94 16.32; H182 -3.79 4.72 17.90; H183 -2.85 3.84 16.70; H184 -2.23 3.98 18.35; H185 -0.26 5.16 18.08; H186 2.12 6.66 16.31; H187 1.87 6.10 17.97; H188 1.96 7.84 17.61", "the path's end": "Si70 -1.15 10.01 11.61; Si86 1.51 9.85 12.93; Si92 1.13 12.77 13.04; N97 -0.17 9.97 12.98; H130 -0.30 12.07 14.75; N134 1.77 8.95 14.44; N144 -2.18 8.63 14.46; N152 0.28 12.86 14.52; H155 0.83 11.23 16.41; H158 -0.28 13.70 14.61; Cu160 -0.25 8.87 14.60; C161 2.72 10.47 18.89; C162 1.50 10.61 18.05; O163 1.73 11.15 16.86; C164 0.25 10.23 18.45; C165 -0.88 10.34 17.57; C166 -2.21 9.82 18.01; O167 -0.76 10.83 16.43; H168 3.47 9.89 18.35; H169 3.15 11.46 19.07; H170 2.50 9.99 19.84; H171 0.12 9.79 19.43; H172 -2.33 9.84 19.09; H173 -2.29 8.78 17.67; H174 -3.01 10.40 17.53; C175 -2.86 4.56 17.59; C176 -2.16 5.82 17.15; O177 -2.83 6.65 16.49; C178 -0.78 5.94 17.48; C179 0.08 6.92 16.98; C180 1.56 6.80 17.22; O181 -0.33 7.92 16.31; H182 -3.89 4.79 17.89; H183 -2.92 3.88 16.73; H184 -2.35 4.04 18.40; H185 -0.34 5.15 18.08; H186 2.07 6.62 16.27; H187 1.82 6.00 17.92; H188 1.94 7.75 17.61"}, "notes_on_the_results": {"doubts": ["The path's start lies 0.71 eV above the adsorbed complex. No path up to it was converged, so a higher saddle may lie there. Or a much easier way may start from that complex.", "At the path's start Cu160–O163 and Cu160–O167 parted already. No saddle was located for that, and one may lie higher.", "The path starts where N97–H130 and Cu160–O177 parted already. No path up to there was converged, so a higher saddle may come first."]}, "run_times": ["search for the step's paths with the learned potential PET-MAD and D3(BJ) (188 atoms): 11,031 s on 16 vCPUs (Intel Xeon).", "first guesses at the step's saddles with the learned potential PET-MAD and D3(BJ) (188 atoms): 925 s on 16 vCPUs (AMD EPYC).", "searches for saddles and their ends with a learned potential, and not DFT, 3 runs (188 atoms): 46 to 345 s each on one shared H100.", "turning groups about their bonds, with no energies: 4 s on 4 vCPUs (AMD EPYC).", "relaxations with a learned potential, and not DFT, 2 runs (173 to 188 atoms): 39 to 45 s each on one shared H100.", "checks of the proposed structures with the learned potential PET-MAD and D3(BJ), 2 runs (188 atoms): 187 to 916 s each on 8 vCPUs (AMD EPYC).", "r²SCAN+rVV10 relaxation in our DFT code, with the learned potential PET-MAD choosing the steps, 11 runs (159 to 188 atoms): 39 to 713 s each on 16 vCPUs (AMD EPYC, Intel Xeon).", "r²SCAN+rVV10 single point in our DFT code, with a search for lower electronic states, 14 runs (159 to 188 atoms): 52 to 315 s each on 16 vCPUs (AMD EPYC, AMD EPYC 9755, Intel Xeon, Intel Xeon 6975P-C).", "r²SCAN+rVV10 relaxation of a molecule in our DFT code, with the learned potential PET-MAD choosing the steps, 2 runs (29 atoms): 71 to 670 s each on 16 vCPUs (AMD EPYC).", "r²SCAN+rVV10 single point of a molecule in our DFT code, with a search for lower electronic states (29 atoms): 47 s on 16 vCPUs (AMD EPYC).", "r²SCAN+rVV10 search for saddles and their ends in our DFT code, with the learned potential PET-MAD choosing the steps, 3 runs (188 atoms): 7,931 to 15,244 s each on 16 vCPUs (AMD EPYC, Intel Xeon).", "search for the lowest product with the learned potential PET-MAD and D3(BJ) (188 atoms): 1,080 s on 16 vCPUs (AMD EPYC).", "r²SCAN+rVV10 relaxation of a molecule in our DFT code, with the learned potential PET-MAD choosing the steps, 2 runs (15 atoms): 37 to 80 s each on 8 vCPUs (AMD EPYC, Intel Xeon).", "r²SCAN+rVV10 single point of a molecule in our DFT code, with a search for lower electronic states, 2 runs (15 atoms): 31 s each on 8 vCPUs (AMD EPYC).", "rev-vdW-DF2 single point in our DFT code, with a search for lower electronic states, 2 runs (159 to 173 atoms): 59 to 138 s each on 16 vCPUs (AMD EPYC, Intel Xeon 6975P-C).", "RPBE single point in our DFT code, with a search for lower electronic states, 2 runs (159 to 173 atoms): 32 to 83 s each on 16 vCPUs (AMD EPYC, Intel Xeon 6975P-C).", "HSE06-D3(BJ) single point in our DFT code, with a search for lower electronic states (173 atoms): 22 s on one H100.", "ωB97M-V single point in our DFT code, with a search for lower electronic states (173 atoms): 48 s on one H100.", "rev-vdW-DF2 single point of a molecule in our DFT code, with a search for lower electronic states (29 atoms): 40 s on 16 vCPUs (AMD EPYC).", "RPBE single point of a molecule in our DFT code, with a search for lower electronic states (29 atoms): 27 s on 16 vCPUs (AMD EPYC).", "HSE06-D3(BJ) single point of a molecule in our DFT code, with a search for lower electronic states (29 atoms): 17 s on one H100.", "ωB97M-V single point of a molecule in our DFT code, with a search for lower electronic states (29 atoms): 21 s on one H100.", "rev-vdW-DF2 single point of a molecule in our DFT code, with a search for lower electronic states (15 atoms): 77 s on 8 vCPUs (Intel Xeon).", "RPBE single point of a molecule in our DFT code, with a search for lower electronic states (15 atoms): 22 s on 8 vCPUs (Intel Xeon).", "HSE06-D3(BJ) single point of a molecule in our DFT code, with a search for lower electronic states (15 atoms): 56 s on 8 vCPUs (Intel Xeon).", "ωB97M-V single point of a molecule in our DFT code, with a search for lower electronic states (15 atoms): 145 s on 8 vCPUs (Intel Xeon).", "HSE06-D3(BJ) single point in our DFT code, with a search for lower electronic states (159 atoms): 16 s on one H200.", "ωB97M-V single point in our DFT code, with a search for lower electronic states (159 atoms): 24 s on one H200.", "rev-vdW-DF2 single points on 4 structures in our DFT code, with a search for lower electronic states (188 atoms): 524 s on 16 vCPUs (AMD EPYC 9755).", "RPBE single points on 4 structures in our DFT code, with a search for lower electronic states (188 atoms): 310 s on 16 vCPUs (Intel Xeon 6975P-C).", "HSE06-D3(BJ) single points on 4 structures in our DFT code, with a search for lower electronic states (188 atoms): 79 s on one H100.", "ωB97M-V single points on 4 structures in our DFT code, with a search for lower electronic states (188 atoms): 194 s on one H100.", "r²SCAN+rVV10 force constants by finite differences in our DFT code, 6 runs (29 to 188 atoms): 500 to 2,713 s each on 16 vCPUs (AMD EPYC, AMD EPYC 9755, Intel Xeon Platinum 8488C).", "r²SCAN+rVV10 force constants by finite differences in our DFT code (15 atoms): 205 s on 8 vCPUs (Intel Xeon)."]}